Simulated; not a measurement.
{"formula": "KBiS2", "space_group": "R-3m", "property": "point defect", "of": {"defect": "Bi on S's site"}, "method": {"name": "r²SCAN+rVV10 supercell at one k-point, searched from several starting structures in PBEsol, corrected for its size, and set against HSE06's band edges", "program": "VASP 6.6.1, with our DFT code for the band edges and the permittivity, and pydefect 0.10.1 for the correction"}, "notes": ["Charges from +3 to −1 were calculated, in a supercell of 48 atoms whose images lie 11.3 Å apart. There, at one mean-value k-point, away from Γ, VASP relaxed 19 defect structures with PBEsol, and then, with r²SCAN+rVV10, the best at each charge that the defect held. A relaxation stops, often at its first step in the second functional, once it is predicted to gain under 4 meV more in the first or 8 meV in the second, and that gain is counted. One that runs out of steps may have up to 50 meV left. The size correction (after Kumagai and Oba) uses a static permittivity of 8 to 60 by axis.", "The remaining notes are on the crystal's structure and ground state.", "Without spin–orbit coupling, the gap in r²SCAN+rVV10 of a compound of Pb, Bi or Po can be far wider than the real one, as it is in PbTe and Bi₂Te₃.", "With spin–orbit coupling a gap in r²SCAN+rVV10 is usually too narrow, so it needn't be nearer the real one than the gap without."], "caution": "Some of these results are doubtful; see the notes after them.", "structure": {"cell": {"a": 4.105, "c": 22.032}, "sites": [["K", "3a", 0, 0, 0], ["Bi", "3b", 0, 0, 0.5], ["S", "6c", 0, 0, 0.2382]], "relaxed_in": "r²SCAN+rVV10", "starting_structure": "a measured one from the Crystallography Open Database"}, "values": {"host_band_gap_eV": 2.14, "stable_charges": [3, 1, 0, -1], "further_charges_may_be_stable": true, "transition_levels": [{"charges": "+3/+1", "above_valence_band_eV": 0.89, "below_conduction_band_eV": 1.25}, {"charges": "+1/0", "above_valence_band_eV": 0.95, "below_conduction_band_eV": 1.19}, {"charges": "0/-1", "above_valence_band_eV": 1.04, "below_conduction_band_eV": 1.1}], "formation_energy_with_fermi_level_at_valence_band_top_eV": {"+3": -0.71, "+2": 0.19, "+1": 1.06, "0": 2.01, "-1": 3.05}, "formation_energy_with_fermi_level_in_mid_gap_eV": 1.98, "growth_for_these_energies": {"favours_the_defect": "most", "chemical_potentials_from_elements_at_0_K_eV": {"Bi": 0.0, "S": -1.12}, "in_equilibrium_with": ["elemental Bi", "solid K₃BiS₃"]}, "opposite_growth": {"chemical_potentials_from_elements_at_0_K_eV": {"Bi": -1.28, "S": 0.0}, "in_equilibrium_with": ["elemental S", "solid K₂S₅ from the Materials Project"], "adds_to_formation_energy_eV": 2.4}, "unpaired_electrons": {"+3": 0, "+1": null, "0": 1, "-1": 0}, "capture_of_a_carrier": {"charge_before": 0, "captures": "electron", "zero_phonon_line_eV": 1.1, "relaxation_energy_eV": 0.45, "mean_phonon_energy_meV": 20, "huang_rhys_factor": 22.3, "classical_barrier_to_nonradiative_capture_eV": 0.24, "emission_peak_if_radiative_eV": 0.65, "emission_width_at_300_K_eV": 0.37}}, "ground_state": {"method": "r²SCAN+rVV10", "program": "our DFT code", "energy_above_hull_meV_per_atom": 0, "magnetic_order": "none"}, "notes_on_the_results": {"notes": ["Aligned by the mean electrostatic potential, HSE06's valence-band top lies 0.27 eV below r²SCAN+rVV10's, and its conduction-band bottom 0.09 eV above r²SCAN+rVV10's, whose gap is 1.78 eV with the supercell's settings. These values leave out spin–orbit coupling, which narrows the ground state's gap by 0.55 eV. Unless it is said below, a deep level stays put while those edges move, so its depth changes by that edge's shift.", "The level (+3/+1) takes more than one electron at once, but there the charge +2 lies 0.01 eV higher, so near that a negative U isn't shown.", "At a charge of −1, it has 3 Bi at 3.02 Å and 3 K at 3.25 Å, where S had 3 Bi at 2.85 Å and 3 K at 3.16 Å, and lies 0.3 Å off the site. At a charge of 0, with one unpaired electron and 58% of the atoms' spin on one Bi, it has 3 Bi at 3.04 to 3.13 Å and 3 K at 3.30 Å, where S had 3 Bi at 2.85 Å and 3 K at 3.16 Å. At a charge of +1, with two unpaired electrons and 62% of the atoms' spin on one Bi, it has 3 Bi at 3.16 Å and 3 K at 3.31 Å, where S had 3 Bi at 2.85 Å and 3 K at 3.16 Å. At a charge of +3, it has 2 S at 2.64 Å, 1 K at 3.05 Å and 1 Bi at 3.07 Å, where S had 3 Bi at 2.85 Å and 3 K at 3.16 Å (of which 2 K are now 3.66 to 3.91 Å away and 2 Bi are now 3.24 to 4.24 Å away), and lies 1.3 Å off the site, and one K atom has moved 0.8 Å away from the defect's site.", "At a charge of 0 the defect can capture an electron from the conduction-band bottom, which frees 1.10 eV. The atoms then move, by 3.9 amu^½ Å in mass-weighted distance, and give 0.45 eV to phonons, so the emission peaks at 0.65 eV. Of that relaxation, 0.19 eV is the correction for the cell's size, mostly for the ions' polarisation beyond it. The motion and its forces are only those within the cell. By the forces that set off that motion, the phonons' mean energy is 20 meV, and so the Huang–Rhys factor is 22. That makes the band 0.22 eV wide at half its height in the cold, and 0.37 eV at 300 K. The two states' parabolas cross 0.24 eV up, which is the classical barrier to capture without light. Any error in HSE06's gap passes into these energies. Stiff modes rule the phonons' mean energy, so the Huang–Rhys factor is a lower bound. In our tests in GaN, this method's emission peaks were 0.15 to 0.9 eV too low.", "The spin isn't settled, since with no unpaired electrons the charge of +1 lies only about 0.06 eV higher than with two.", "With the Fermi level less than 0.24 eV above the valence-band top its energy is below zero, so it would form until it had pushed the Fermi level back.", "The charge 0 is stable by only 0.04 eV, which is within this method's error, so it may not be stable at all. Each charge's spin was chosen at a k-point that splits degenerate levels, and in PBEsol unless another came close there, so a higher one may be the true one. Only the nearest neighbours are listed, so longer bonds may be left out.", "The remaining notes are on the crystal's structure and ground state.", "Learned potentials relaxed some other structures of this formula and put them higher, and DFT didn't calculate them, so one may still be lower."], "on_the_method": {"known_error": "This sort of defect wasn't checked systematically, but donors' levels deeper than 0.1 eV were 0.4 eV from measured ones on average, and anion vacancies' 0.6 eV; formation energies were 0.5 eV off for Schottky and Frenkel pairs, nearly all in halides, and a like calculation of neutral oxygen vacancies was 0.8 eV off."}}, "run_times": {"this_property": ["Our DFT code, r²SCAN single point, 2 runs (4 atoms): 4 s (100 k-points) and 6 s (392 k-points) on 4 vCPUs (AMD EPYC).", "Our DFT code, r²SCAN single point with band energies, 4 runs (4 atoms, 100 k-points): from 4 s (bands at 15 k-points) to 7 s (bands at 69 k-points) on 4 vCPUs (AMD EPYC), summing to 22 s.", "Our DFT code, HSE06 single point with band energies (4 atoms, 100 k-points, bands at 5 k-points): 34 s on 16 vCPUs (AMD EPYC).", "Our DFT code, r²SCAN single point with band energies (4 atoms, 196 k-points, bands at 4 k-points): 7 s on 4 vCPUs (AMD EPYC).", "Our DFT code, r²SCAN DFPT Γ-point phonons, permittivity and Born charges with their ground state (4 atoms, 196 k-points, further k-points of its own for the field's response): 22 s on 4 vCPUs (AMD EPYC).", "Our DFT code, r²SCAN DFPT Γ-point phonons with their ground state (4 atoms, 578 k-points): 13 s on 16 vCPUs (AMD EPYC).", "pydefect, finite-size charge corrections, 24 runs: 2 to 3 s each on 4 vCPUs, summing to 57 s.", "Its runs, timed or not, include those on the perfect crystal, and any on an element, but not those behind its hull of competing phases."]}}